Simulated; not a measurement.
{"formula": "AgAlO2", "space_group": "R-3m", "property": "point defect", "of": {"defect": "Sr on Ag's site"}, "method": {"name": "HSE06 supercell at one k-point, with the atoms held where r²SCAN left them after a search in PBEsol, and corrected for its size", "program": "VASP 6.6.1, with our DFT code for the band gap and the permittivities, and pydefect 0.10.1 for the correction", "known_error": "Twenty donors' levels were 0.13 eV from measured ones on average, but the eight deeper than 0.1 eV were 0.3 off and the worst 1.2."}, "notes": ["Charges from +1 to −1 were calculated, in a supercell of 72 atoms whose images lie 9.5 Å apart. There, at one mean-value k-point, away from Γ, VASP relaxed seven defect structures with PBEsol, and then, with r²SCAN, the best at each charge that the defect held. A relaxation stops, often at its first step in the second functional, once it is predicted to gain under 4 meV more in the first or 8 meV in the second, and that gain is counted. One that runs out of steps may have up to 50 meV left. The size correction (after Kumagai and Oba) uses a static permittivity of 8.1 to 11.0 by axis.", "A DX centre isn't ruled out, since the search has missed that deep state of charge −1 in other such donors. Only the nearest neighbours are listed, so longer bonds may be left out.", "The remaining notes are on the crystal's structure and ground state.", "r²SCAN puts Cu's and Ag's filled d levels too high, so such a compound's gap is typically 0.8 to 1.5 eV too narrow, and can close."], "caution": "Some of these results are doubtful; see the notes after them.", "structure": {"cell": {"a": 2.88, "c": 18.39}, "sites": [["Ag", "3a", 0, 0, 0], ["Al", "3b", 0, 0, 0.5], ["O", "6c", 0, 0, 0.1148]], "relaxed_in": "r²SCAN", "starting_structure": "a calculated one from the Materials Cloud three-dimensional crystals database, as copied in the data set Massive Atomic Diversity"}, "values": {"host_band_gap_eV": 2.8, "stable_charges": [1, 0], "transition_levels": [{"charges": "+1/0", "above_valence_band_eV": 2.73, "below_conduction_band_eV": 0.07, "kind": "shallow donor"}]}, "ground_state": {"method": "r²SCAN", "program": "our DFT code", "energy_above_hull_meV_per_atom": 0, "magnetic_order": "none"}, "notes_on_the_results": {"notes": ["VASP then ran HSE06 on two of the defect's structures and on the perfect cell, with the atoms held. Those are the states that were stable in r²SCAN or might become so, and the hybrid hasn't tested any other charge. The valence-band top is the perfect cell's highest level, moved by r²SCAN's step from its k-point to the true top, and the gap of 2.8 eV is HSE06's by our DFT code.", "As the Fermi level rises through the gap, the defect's charge goes from +1 to 0. (+1/0) is shallow: no deeper state of its electron was found, and a hydrogen-like model with a calculated band mass of 0.52 free-electron masses binds it by roughly 0.072 eV. No negative state was found to be stable in the gap.", "Counting from the valence-band top, the study from r²SCAN's energies, in the same gap, has (+1/0) shallow, about 0.072 eV from the conduction-band bottom by a hydrogen-like model.", "At a charge of +1, it has 2 O at 2.27 Å, where Ag had 2 O at 2.11 Å.", "A shallow level's depth isn't the hybrid's own, since the model takes its mass and permittivity from the study in r²SCAN. HSE06 often makes so wide a gap too narrow, by a few tenths of an eV or, in the widest, by over 2 eV, so levels may lie further from one edge or both than is given, and one just inside the true gap may be missed."]}, "run_times": {"this_property": ["Our DFT code, r²SCAN single point (4 atoms, 256 k-points): 3 s on 4 vCPUs (AMD EPYC).", "Our DFT code, HSE06 single point with band energies (4 atoms, 256 k-points, bands at 2 k-points): 15 s on 16 vCPUs (AMD EPYC).", "Our DFT code, r²SCAN single point with band energies (4 atoms, 400 k-points, bands at 4 k-points): 5 s on 4 vCPUs (AMD EPYC).", "Our DFT code, r²SCAN DFPT Γ-point phonons, permittivity and Born charges with their ground state (4 atoms, 256 k-points, 256-point k-mesh for the density and further k-points of its own for the field's response): 12 s on 4 vCPUs (AMD EPYC).", "pydefect, finite-size charge corrections, 7 runs: 2 to 3 s each on 4 vCPUs, summing to 15 s.", "Its runs, timed or not, include those on the perfect crystal, and the semilocal search for the defect's structures."]}}